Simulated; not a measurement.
{"formula": "Cr3PtN", "space_group": "P-4m2", "property": "Bader charges", "method": {"name": "r²SCAN, with Bader's analysis of the density", "program": "our DFT code", "known_error": "In our tests on over 100 crystals, our DFT code's and VASP's mean charges of an element differed by 0.01 e in the median, and by about 0.3 e at most, in perchlorates, where our DFT code's match a calculation with all the electrons."}, "notes": ["A Bader charge is not an oxidation state: in a salt it's usually smaller, and in an alloy it also counts how the atoms share the space.", "Our own script averages the atoms' charges, and gives any maximum of the density on a bond between two like atoms of a non-metal or metalloid to those atoms.", "Electrons between the atoms, as in an electride, count as an atom's unless the density has a maximum there.", "The values leave out spin–orbit coupling.", "The remaining notes are on the crystal's structure and ground state.", "A non-collinear magnetic order, of which none was calculated, may be lower.", "r²SCAN can give a metal moments that are too large, or that the real one lacks, and can choose the wrong order.", "r²SCAN puts the magnetic metals Cr, Fe and Co too low in energy beside many of their compounds, so this crystal's energy above the hull may be too high."], "structure": {"cell": {"a": 3.926, "c": 4.015}, "sites": [["Cr", "1a", 0, 0, 0], ["Cr", "2g", 0, 0.5, 0.473], ["Pt", "1b", 0.5, 0.5, 0], ["N", "1d", 0, 0, 0.5]], "relaxed_in": "r²SCAN", "starting_structure": "a calculated one from the Materials Project"}, "values": {"mean_charges_e": {"Cr": 1.1, "Pt": -1.6, "N": -1.7}, "mean_basin_volumes_Å3": {"Cr": 9.8, "Pt": 23.0, "N": 9.3}}, "ground_state": {"method": "r²SCAN", "program": "our DFT code", "energy_above_hull_meV_per_atom": 18, "magnetic_order": "antiferromagnetic"}, "notes_on_the_results": {"notes": ["The remaining notes are on the crystal's structure and ground state.", "The crystal's relaxation began in space group Pm-3m with 5 atoms in the primitive cell, and didn't keep that symmetry."]}, "run_times": {"this_property": ["Our DFT code, r²SCAN single point with Bader charges (10 atoms, 726 k-points, spin-polarised): 58 s on 4 vCPUs (AMD EPYC)."]}}